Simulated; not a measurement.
{"formula": "SiO2", "space_group": "P4_12_12", "property": "point defect", "of": {"defect": "O vacancy"}, "method": {"name": "r²SCAN supercell at one k-point, searched from several starting structures in PBEsol, corrected for its size, and set against HSE06's band edges", "program": "VASP 6.6.1, with our DFT code for the band edges and the permittivity, and pydefect 0.10.1 for the correction", "known_error": "Seven anion vacancies' levels were 0.6 eV from measured ones on average; formation energies were 0.5 eV off for Schottky and Frenkel pairs, nearly all in halides, and a like calculation of neutral oxygen vacancies was 0.8 eV off."}, "notes": ["Charges from +2 to 0 were calculated, in a supercell of 48 atoms whose images lie 9.9 Å apart. There, at one mean-value k-point, away from Γ, VASP relaxed four defect structures with PBEsol, and then, with r²SCAN, the best at each charge that the defect held. A relaxation stops, often at its first step in the second functional, once it is predicted to gain under 4 meV more in the first or 8 meV in the second, and that gain is counted. One that runs out of steps may have up to 50 meV left. The size correction (after Kumagai and Oba) uses a static permittivity of 3.8 to 4.0 by axis.", "The remaining notes are on the crystal's structure and ground state.", "A real form can lie above another if it is made at high pressure or temperature. DFT can also misrank two forms, as r²SCAN puts rutile above anatase, and hcp Co above bcc.", "The gap in r²SCAN is typically 20 to 30% too narrow, by our tests."], "caution": "Some of these results are doubtful; see the notes after them.", "structure": {"cell": {"a": 4.984, "c": 6.926}, "sites": [["Si", "4a", 0.1982, 0.1982, 0], ["O", "8b", 0.1081, 0.7616, 0.4309]], "relaxed_in": "r²SCAN", "starting_structure": "a measured one from the Crystallography Open Database"}, "values": {"stable_charges": null, "transition_levels": null, "formation_energy_with_fermi_level_at_valence_band_top_eV": null, "formation_energy_with_fermi_level_in_mid_gap_eV": null}, "ground_state": {"method": "r²SCAN", "program": "our DFT code", "energy_above_hull_meV_per_atom": 7, "magnetic_order": "none"}, "notes_on_the_results": {"notes": ["The band edges are HSE06's, by our DFT code, 7.5 eV apart. Aligned by the mean electrostatic potential, HSE06's valence-band top lies 0.87 eV below r²SCAN's, and its conduction-band bottom 0.28 eV above r²SCAN's, whose gap is 6.35 eV with the supercell's settings. Unless it is said below, a deep level stays put while those edges move, so its depth changes by that edge's shift.", "The defect's levels aren't settled, since at a charge of +2 and 0 the whole cell rearranged. Started from the same rearrangement, the perfect supercell gains nothing that matters in PBEsol, so the rearrangement is the defect's own, and reaches too far for this cell.", "These further numbers aren't settled. States at a charge of +2 and 0 aren't counted, since the whole cell rearranged. If they are counted, then by r²SCAN's own states, at +2 and 0, (+2/0) lies 2.26 eV above the valence-band top. The formation energy in mid-gap is then 0.98 eV, under the conditions of growth that favour the defect most.", "The remaining notes are on the crystal's structure and ground state.", "The crystal lies 7 meV per atom above another structure of this formula, a measured one (COD 9005017) in space group P3_221."]}, "run_times": {"this_property": ["Our DFT code, r²SCAN single point (12 atoms, 64 k-points): 9 s on 4 vCPUs (AMD EPYC).", "Our DFT code, HSE06 single point (12 atoms, 32 k-points): 9 s on 16 vCPUs (AMD EPYC).", "Our DFT code, r²SCAN single point with band energies (12 atoms, 108 k-points, bands at 4 k-points): 9 s on 4 vCPUs (AMD EPYC).", "Our DFT code, r²SCAN DFPT Γ-point phonons, permittivity and Born charges with their ground state (12 atoms, 64 k-points, 64-point k-mesh for the density and further k-points of its own for the field's response): 19 s on 16 vCPUs (AMD EPYC).", "pydefect, finite-size charge corrections, 3 runs: 2 s each on 4 vCPUs (AMD EPYC), summing to 6 s.", "Its runs, timed or not, include those on the perfect crystal, and any on an element, but not those behind its hull of competing phases."]}}